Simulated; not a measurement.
{"fragment": "SiBr3I", "formula": "SiBr3I", "face": "tetragonal WSi₂(112)", "about": "Part of a network of reactions for the thermal atomic layer deposition of WSi2 on itself. The slab was cut from the crystal at rev-vdW-DF2's lattice (a = 3.226, c = 7.858 Å), and is 8.4 Å thick, with its lowest 57% of atoms held and Si outermost. In rev-vdW-DF2 it had the lowest surface energy of 19 endings of 9 low-index faces that aren't polar, each in its smallest cell, at chemical potentials midway between those of the film's equilibria with its two neighbouring solids. In rev-vdW-DF2's tests of this slab with Cl, CO and an adatom, a finer k-mesh than the energies' moved an energy of adsorption by up to 0.005 eV (0.3%), a wider cell (where the site was the same) by 0.04 eV (2.4%), and more held layers by 0.09 eV (5.5%), where the percentages are of those energies' mean size. Its outer atoms shift off their symmetric places, in patterns that lie within 0.02 eV a cell of one another. The film is taken to be this form of the crystal, though it may grow in another, or be amorphous.", "method": "Plane-wave PAW DFT. rev-vdW-DF2 made the structures and vibrations, from starts that learned potentials proposed, and r²SCAN+rVV10, optB88-vdW and RPBE are single points on those structures. optB88-vdW is close kin to rev-vdW-DF2, so their agreement shows little, and RPBE has no dispersion, so it binds large fragments too weakly. A star marks what is adsorbed. Each fragment is alone in its cell on a clean face, where a film that grows is crowded and rough. Energies are electronic, with no zero-point energy unless they say so. The slab is W24Si60, with its lowest 48 atoms held, in a cell of 1.24 nm² by 27.5 Å, with a dipole correction. Its k-mesh is 2×2 shifted for structures and 3×3 for energies, which are extrapolated from a Gaussian smearing of 0.2 eV. Each energy had a search for lower electronic states. rev-vdW-DF2's also tested for a magnet, and the other methods have spin only where it found one. Free molecules and solids were relaxed in rev-vdW-DF2 too, in cells and meshes of their own, and each method has one cutoff for them and the slab. Atoms count as bonded within 1.22 times the sum of their covalent radii plus 0.1 Å, and hollows of different stacking aren't told apart. Wavenumbers are with the slab held still, so by the reduced mass the stretch of a bond to one of its atoms is too low, by up to about half where that atom is much the lighter.", "search": "The learned potential PET-MAD relaxed 112 starts, which were made by bringing the free molecule down onto the face, so a form that lies behind a barrier isn't among them. It then tried 96 changes to the lowest. Another learned potential relaxed 144 more starts. DFT relaxed 6 of the proposed structures. Its state came from none of those searches' starts, but from a second search or a saddle's descent.", "known_errors": ["Against 9 binding energies of H, O and small molecules on Ru, Rh and Ir, derived from measurements, the mean absolute error was 0.33 eV (29% of the mean size) in rev-vdW-DF2, 0.49 (43%) in r²SCAN+rVV10, 0.33 (29%) in optB88-vdW and 0.29 (25%) in RPBE. In rev-vdW-DF2, all of them were too strong. RPBE's error is mostly that of NH₃ and two alkanes, which it binds too weakly or not at all. In rev-vdW-DF2, 7 differences between them of over 0.2 eV (0.61 on average) were 25% off, and 100% had the right sign. So rev-vdW-DF2 missed our pass mark (0.2 eV and 25%, with differences under 50% off and 85% right in sign). Trends between faces are barely tested. No measured case had a halogen, a precursor or a large ligand, or was on Mo or a compound.", "A random 75 early fragments were searched again, about three times as hard and from another seed. In rev-vdW-DF2 that found a state over 0.1 eV lower (3% of a mean formation energy) in 6 of them, by at most 0.8 eV. The larger ones among them had had about 50 to 65 starts on PET-MAD, where later ones have 112."], "adsorption_energy_eV": {"reaction": "SiBr3I(g) → SiBr3I*", "r²SCAN+rVV10": -0.97, "optB88-vdW": -1.21, "RPBE": 0.14, "signs": "differ, but only by RPBE's"}, "formation_energy_eV": {"reaction": "3 HBr(g) + SiH4(g) + HI(g) → SiBr3I* + 4 H2(g)", "r²SCAN+rVV10": -4.0, "optB88-vdW": -4.2, "RPBE": -2.41, "signs": "agree"}, "in_rev-vdW-DF2": {"bonded": "Br to 1 Si; I to 1 Si", "bonds_to_the_slab_Å": {"Br1–Si(s)": [2.37], "I5–Si(s)": [2.56]}, "own_bonds_Å": {"Br1–Si2": 2.75, "Si2–Br3": 2.3, "Si2–Br4": 2.38, "Si2–I5": 2.98}, "bader_charge_e": -1.0, "bader_charges_e": {"Br1": -0.56, "Si2": 1.12, "Br3": -0.62, "Br4": -0.59, "I5": -0.36}, "work_function_eV": {"clean": 4.63, "with_it": 5.34}, "largest_move_of_a_slab_atom_Å": 0.09, "wavenumbers_cm-1": "21 25 32 39 49 52 62 65 91 106 112 147 207 290 353", "poses_and_their_eV_above_it_on_the_structures_mesh": [["Br to 1 Si; I to 1 Si", 0.0], ["no bond to the slab", 0.46], ["no bond to the slab", 0.47]], "structure_Å": "Br1 0.00 0.00 2.37; Si2 1.81 2.05 2.62; Br3 1.98 1.74 4.90; Br4 0.16 3.77 2.50; I5 4.11 3.96 2.52; Si(s) 0.46 0.30 0.07; Si(s) 3.72 3.57 0.02"}, "run_times": ["a search for a fragment's poses with the learned potential PET-MAD (89 atoms): 670 s on 16 vCPUs (Intel Xeon).", "relaxations with a learned potential, and not DFT (89 atoms): 19 s on one shared H100.", "rev-vdW-DF2 relaxation of a slab, 7 runs (84 to 89 atoms): 26 to 456 s each on 16 vCPUs (AMD EPYC).", "rev-vdW-DF2 single point on a slab, with a search for lower electronic states, 3 runs (84 to 89 atoms): 15 to 298 s each on 16 vCPUs (AMD EPYC, Intel Xeon).", "r²SCAN+rVV10 single point on a slab, with a search for lower electronic states, 2 runs (84 to 89 atoms): 90 to 104 s each on 16 vCPUs (AMD EPYC).", "optB88-vdW single point on a slab, with a search for lower electronic states, 2 runs (84 to 89 atoms): 30 to 47 s each on 16 vCPUs (AMD EPYC).", "RPBE single point on a slab, with a search for lower electronic states, 2 runs (84 to 89 atoms): 39 to 66 s each on 16 vCPUs (Intel Xeon).", "rev-vdW-DF2 force constants of an adsorbate by finite differences in the DFT code (89 atoms): 415 s on 16 vCPUs (AMD EPYC)."]}